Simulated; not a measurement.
{"formula": "AgCd2AlSe4", "space_group": "I-42m", "property": "Raman spectrum", "method": {"name": "harmonic modes at Γ, from force constants by displacements in r²SCAN+rVV10, and Born charges and Raman tensors by perturbation theory in r²SCAN, with Placzek's formula for a powder's areas at 532 nm and 300 K, off resonance", "program": "The DFT code, with our own scripts for the modes, their symmetries and their areas", "known_error": "In our tests on 40 insulators, half of 110 measured Raman lines were met within 1.4%, and nine in ten within 7%."}, "notes": ["Strongest means of largest area. Widths aren't calculated, and a narrow line may stand taller.", "Stability away from Γ wasn't calculated.", "The remaining notes are on the crystal's structure and ground state.", "r²SCAN+rVV10 puts Cu's and Ag's filled d levels too high, so such a compound's gap is typically 0.6 to 1.1 eV too narrow, and can close."], "caution": "Some of these results are doubtful; see the notes after them.", "structure": {"cell": {"a": 6.05, "c": 11.49}, "sites": [["Ag", "2a", 0, 0, 0], ["Cd", "4d", 0, 0.5, 0.25], ["Al", "2b", 0, 0, 0.5], ["Se", "8i", 0.2317, 0.2317, 0.3837]], "relaxed_in": "r²SCAN+rVV10", "starting_structure": "a calculated one, made by putting other elements into a structure from the Materials Project or the Crystallography Open Database and relaxing it with the learned potential PET-OMat"}, "values": {"lines_allowed_by_symmetry": 14, "strongest_line_cm-1": null, "strongest_line_percent_of_area": null, "strongest_line_efficiency_1e-9_per_cm_per_sr": null, "total_efficiency_1e-9_per_cm_per_sr": null, "lines": [{"frequency_cm-1": 30, "symmetry": "E", "area_percent_of_strongest": null, "kinetic_energy_and_motion": "Ag 40%, Se 30%, Cd 30%"}, {"frequency_cm-1": 54, "symmetry": "B2", "area_percent_of_strongest": null, "kinetic_energy_and_motion": "Ag 70%, Se 18%"}, {"frequency_cm-1": 76, "symmetry": "E", "area_percent_of_strongest": null, "kinetic_energy_and_motion": "Cd 61%, Se 32%"}, {"frequency_cm-1": 129, "symmetry": "E", "area_percent_of_strongest": null, "kinetic_energy_and_motion": "Ag 39%, Se 37%, Cd 20%"}, {"frequency_cm-1": 155, "symmetry": "B2", "area_percent_of_strongest": null, "kinetic_energy_and_motion": "Se 75%"}, {"frequency_cm-1": 157, "symmetry": "A1", "area_percent_of_strongest": null, "kinetic_energy_and_motion": "Se 100%"}, {"frequency_cm-1": 159, "symmetry": "B2", "area_percent_of_strongest": null, "kinetic_energy_and_motion": "Cd 47%, Se 43%"}, {"frequency_cm-1": 175, "symmetry": "E", "area_percent_of_strongest": null, "kinetic_energy_and_motion": "Se 65%, Cd 30%"}, {"frequency_cm-1": 205, "symmetry": "A1", "area_percent_of_strongest": null, "kinetic_energy_and_motion": "Se 100%"}, {"frequency_cm-1": 353, "symmetry": "E", "area_percent_of_strongest": null, "kinetic_energy_and_motion": "Al 83%, Se 17%; stretches Al–Se"}], "other_lines_cm-1": [50, 187, 202, 343], "optical_modes_by_where_symmetry_allows_them": {"Raman": "2A1 + 2B1", "Raman and infrared": "4B2 + 6E", "neither Raman nor infrared": "A2"}, "mean_electronic_permittivity": 6.3}, "ground_state": {"method": "r²SCAN+rVV10", "program": "dft", "energy_above_hull_meV_per_atom": 0, "magnetic_order": "none"}, "notes_on_the_results": {"notes": ["Of the 14 lines, 10 are described in full.", "The program's own bound on the numerical error of the Raman tensors, in r²SCAN, stayed over a quarter of their largest entry on the meshes that were tried. So the lines' areas are unsettled, and nothing that rests on them counts as a value.", "Its lines under 50 cm⁻¹ aren't counted among the strongest, in the shares or in the efficiencies. They lie close to the laser's own line, and their areas go nearly as the inverse square of an unsure frequency. As calculated, and in percent of the strongest line above 50 cm⁻¹, the area is 4 at 30 cm⁻¹.", "By the unsettled areas, the line of largest area above 50 cm⁻¹, at 157 cm⁻¹ and of symmetry A1, has an efficiency of 882 × 10⁻⁹ per cm and steradian, and 44% of the area of all the transverse lines above 50 cm⁻¹. Together, they have 2025 in the same unit.", "The Raman tensors hadn't settled with the k-points and the real-space grids. The DFT code bounds their error by 84% of the largest entry, and a strength goes as their square.", "With a least direct gap of only 1.29 eV in r²SCAN+rVV10, the Raman strengths are rough, and in our test a gap of 1.2 eV gave ZnO the wrong strongest line. They grow fast as a gap narrows, so any error in the gap shows in them, and a laser of 2.33 eV that is near the real gap, or above it, gives other strengths, by resonance.", "Polar modes are given at their transverse frequencies, with only the Raman area that is scattered near those. Their longitudinal and oblique waves scatter at other frequencies, up to 372 cm⁻¹, and are left out of the lines, the total and the shares."]}, "run_times": {"this_property": ["r²SCAN+rVV10 finite-difference Γ-point phonons with their ground state (8 atoms, 5×5×5 k-mesh): 3.6 min on 16 vCPUs (AMD EPYC).", "r²SCAN DFPT permittivity and Born charges with their ground state (8 atoms, 5×5×5 k-mesh, 10×10×10 k-mesh for the field's response in a reduced basis): 74 s on one H100 GPU.", "r²SCAN DFPT Raman tensors and χ⁽²⁾ with their ground state, 2 runs (8 atoms): 13 min (4×4×4 k-mesh, 6×6×6 k-mesh for the field's response in a reduced basis) and 73 min (5×5×5 k-mesh, 640-point k-mesh for the field's response in a reduced basis) on 16 vCPUs.", "r²SCAN DFPT Raman tensors and χ⁽²⁾ with their ground state, unfinished (8 atoms, 7×7×7 k-mesh): 5.0 h on 16 vCPUs (AMD EPYC).", "Together these used 104 vCPU-hours and 74 s of an H100."]}}